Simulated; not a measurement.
{"formula": "Cr2HfS4", "space_group": "C2/m", "property": "plasma frequency and Fermi velocity", "method": {"name": "r²SCAN", "program": "The DFT code and BoltzTraP2 26.3.1", "known_error": "In our tests on 28 metals, its plasma frequencies missed the measured ones by 13% in the median and were mostly too high, most of all in the magnets Fe and FeSn, at 1.7 and 2.6 times the measured."}, "notes": ["BoltzTraP2 interpolated the bands from 463 irreducible k-points. The sums over the Fermi surface are at 300 K, without spin–orbit coupling. The plasma frequency is Drude's, unscreened. All electrons are taken to have one mean free path λ, which isn't calculated. Correlations that make electrons heavier are left out.", "These are the figures of the magnetic order that is given, and can change much with that order.", "The remaining notes are on the crystal's structure and ground state.", "Without a U, r²SCAN can turn an insulating sulfide or selenide with moments into a metal, as r²SCAN did GaV₄S₈ in our tests, though most such metals had no gap in HSE06 either.", "r²SCAN can give a metal moments that are too large, or that the real one lacks, and can choose the wrong order.", "r²SCAN puts the magnetic metals Cr, Fe and Co too low in energy beside many of their compounds, so this crystal's energy above the hull may be too high."], "values": {"plasma_frequency_eV": 2.69, "rms_fermi_velocity_1e5_m_per_s": 3.62, "resistivity_times_mean_free_path_1e-16_ohm_m2": 26.9, "lowest_plasma_frequency_eV": 1.61, "highest_plasma_frequency_eV": 3.46, "resistivity_times_mean_free_path_along_best_axis_1e-16_ohm_m2": 17.9, "resistivity_times_mean_free_path_along_worst_axis_1e-16_ohm_m2": 58.8, "spin_polarisation_of_current_percent": 24}, "structure": {"cell": {"a": 13.25, "b": 3.528, "c": 6.221, "beta": 117.56}, "sites": [["Cr", "4i", 0.263, 0, 0.279], ["Hf", "2a", 0, 0, 0], ["S", "4i", 0.1294, 0, 0.452], ["S", "4i", 0.3646, 0, 0.0258]], "relaxed_in": "r²SCAN", "starting_structure": "a guess, made by putting other elements into another crystal's structure, and relaxing or resizing it with learned potentials"}, "ground_state": {"method": "r²SCAN", "program": "dft", "energy_above_hull_meV_per_atom": 63, "magnetic_order": "ferromagnetic"}, "notes_on_the_results": {"notes": ["The plasma frequency is 3.46 eV along b, 2.69 at 30° from the normal to the bc plane and 1.61 at 30° from c, with a root mean square of 2.69.", "The resistivity times λ is 17.9 × 10⁻¹⁶ Ω m² along b, 25.7 at 31° from the normal to the bc plane and 58.8 at 31° from c, with a harmonic mean of 26.9.", "The mean plasma frequency is 2.12 eV for the majority spin and 1.66 eV for the minority spin, which add in squares. In these sums the two spins have 0.30 and 0.09 states per eV and atom, with root-mean-square velocities of 3.25 and 4.64 × 10⁵ m/s. With one relaxation time, the current's spin polarisation is 24%, in favour of the majority spin."]}, "run_times": {"this_property": ["r²SCAN single point with band energies, 3 runs (7 atoms, 768 k-points, spin-polarised): from 58 s (bands at 320 k-points) to 80 s (bands at 463 k-points) on 16 vCPUs (AMD EPYC), summing to 3.5 min.", "BoltzTraP2, band interpolation and Boltzmann transport, 2 runs (7 atoms, 5 bands): 4 s (176 irreducible k-points) and 5 s (463 irreducible k-points) on 4 vCPUs (Intel Xeon).", "Together these used 56 vCPU-minutes."]}}